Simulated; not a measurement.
{"formula": "ScU3O10", "space_group": "P-1", "property": "magnetic ground state among collinear orders", "method": {"name": "r²SCAN+U (U = 1 eV on uranium)", "program": "dft", "known_error": "On oxides and halides of Ce and uranium we have tested it on only two measured magnets, which are too few to give its error."}, "notes": ["The moments are spins alone, and a site's is that within a sphere whose radius is about 0.4 of its atom's shortest bond.", "A label such as U1 counts that element's sites, in the structure's order.", "The values with spin–orbit coupling rest on a further run, with no atom moved and the spins started along c. All the others leave it out.", "The moments on uranium are the spins alone, without the orbital moment, which opposes the spin and is usually as large or larger. The real moments on uranium, and their order, may be quite different, or they may vanish.", "In our tests on UO₂, CeO₂ and CeF₃, the gap in r²SCAN+U was about 1 to 3 eV too narrow (against the measured gaps in Chen and Kaltsoyannis, J. Phys. Chem. C 126, 11426, 2022; Lukens et al., Chemical Science, 2023; and Itoh et al., Journal of Luminescence, 2009).", "With spin–orbit coupling a gap in r²SCAN+U is usually too narrow, so it needn't be nearer the real one than the gap without."], "caution": "Some of these results are doubtful; see the notes after them.", "values": {"magnetic_order": "antiferromagnetic", "kind_of_order_is_decided_in_this_method": false, "net_moment_μB_per_formula_unit": 0.0, "site_moments_μB": {"U1": [0.87, -0.87]}, "with_spin_orbit": {"sizes_of_spin_moments_μB": {"U": {"from": 0.0, "to": 0.8}}}, "without_it_on_the_same_k_points": {"sizes_of_spin_moments_μB": {"U": {"from": 0.0, "to": 0.87}}}, "list_of_orders": [{"order": "the ground state's order (spins opposed in all of the U1–U1 pairs at 5.56 Å, none at 5.63 Å and all at 7.68 Å)", "energy_meV_per_magnetic_atom": -0.5}, {"order": "spins opposed in none of the U1–U1 pairs at 5.56 Å, all at 5.63 Å and all at 7.68 Å", "energy_meV_per_magnetic_atom": -0.5}, {"order": "spins opposed in none of the U1–U1 pairs at 5.56 Å, all at 5.63 Å and none at 7.68 Å", "energy_meV_per_magnetic_atom": -0.4}, {"order": "spins opposed in all of the U1–U1 pairs at 5.56 Å, none at 5.63 Å and none at 7.68 Å", "energy_meV_per_magnetic_atom": -0.4}, {"order": "parallel spins", "energy_meV_per_magnetic_atom": 0}]}, "structure": {"cell": {"a": 5.56, "b": 5.631, "c": 7.682, "alpha": 70.46, "beta": 70.75, "gamma": 72.84}, "sites": [["Sc", "1a", 0, 0, 0], ["U", "1b", 0, 0, 0.5], ["U", "2i", 0.4688, 0.5471, 0.2339], ["O", "2i", 0.1064, 0.8988, 0.2484], ["O", "2i", 0.2325, 0.327, 0.3494], ["O", "2i", 0.2942, 0.2373, 0.868], ["O", "2i", 0.3056, 0.6867, 0.9599], ["O", "2i", 0.3228, 0.7057, 0.5372]], "relaxed_in": "r²SCAN+U (U = 1 eV on uranium)", "starting_structure": "a guess, made by putting other elements into another crystal's structure, and relaxing or resizing it with learned potentials"}, "ground_state": {"method": "r²SCAN+U", "program": "dft", "energy_above_hull_meV_per_atom": 0}, "notes_on_the_results": {"notes": ["By their coarse meshes of k-points, the list's energies can be several meV off.", "The lowest orders that were compared lie within 1 meV per magnetic atom of each other, so in this method the crystal would order only below about 10 K, if at all, unless other pairs of spins couple more strongly.", "The magnetic order is undecided, since the lowest states are too close to rank with confidence. One of them has a net moment of 1.0 μB per formula unit, and the values are for another. Spins are opposed in all of the U1–U1 pairs at 5.56 Å and in none at 5.63 Å. The spins form alternating (101) layers, 4.8 Å apart.", "This is the lowest state found from nine collinear starts. The list's distances and energies, per magnetic atom, are from rougher runs with fewer k-points, on the structure relaxed from parallel spins. With the full k-points, and relaxed only where that promised a gain, this state lies 0.5 meV per magnetic atom below parallel spins. The list leaves out further states, from −0.1 up. The atoms that count as magnetic here are 1/3 of the U.", "The electrons with a U may settle in several states, and this is the lowest that a search found in this cell."]}}